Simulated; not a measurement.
{"formula": "Cu3Ga3Te4Se2", "space_group": "C2", "property": "spin–orbit splittings at the band edges", "method": {"name": "r²SCAN with spin–orbit coupling", "program": "dft", "known_error": "In our tests on 11 semiconductors with no atom heavier than tellurium, r²SCAN's split-off energies were typically 5% under the measured ones (in Carrier and Wei, arXiv:cond-mat/0403409), while its gaps are usually too narrow, and its spin splittings have had only one test against measurement (Sakano et al., arXiv:1205.3005)."}, "notes": ["The bands, and so the gap, were made self-consistent with spin–orbit coupling, with no atom moved.", "Coordinates of k are in the reciprocal axes of the conventional cell.", "The remaining notes are on the crystal's structure and ground state.", "r²SCAN+rVV10 puts Cu's and Ag's filled d levels too high, so such a compound's gap is typically 0.6 to 1.1 eV too narrow, and can close.", "With spin–orbit coupling a gap in r²SCAN+rVV10 is usually too narrow, so it needn't be nearer the real one than the gap without."], "caution": "Some of these results are doubtful; see the notes after them.", "values": {"r²SCAN_gap_without_the_coupling_eV": 0.67, "r²SCAN_gap_with_the_coupling_eV": 0.54, "valence_top_at": "near k = (0.02, 0, 0)", "conduction_bottom_at": "near k = (0.02, 0, 0)", "valence_spin_splitting_meV": 2, "valence_spin_splitting_coefficient_α_eV_Å": 0.21, "conduction_spin_splitting_meV": 5, "conduction_spin_splitting_coefficient_α_eV_Å": 0.48}, "structure": {"cell": {"a": 35.382, "b": 5.875, "c": 5.86, "beta": 99.27}, "sites": [["Cu", "4c", 0.0363, 0, 0.2854], ["Cu", "4c", 0.1253, 0.5145, 0.3844], ["Cu", "4c", 0.2057, 0.5201, 0.9399], ["Ga", "4c", 0.0385, 0.498, 0.7887], ["Ga", "4c", 0.1246, 0.9961, 0.865], ["Ga", "4c", 0.2066, 0.9907, 0.4686], ["Te", "4c", 0.0812, 0.2501, 0.5629], ["Te", "4c", 0.0811, 0.7529, 0.0913], ["Te", "4c", 0.1663, 0.2633, 0.1652], ["Te", "4c", 0.2499, 0.2538, 0.7637], ["Se", "2a", 0, 0.2501, 0], ["Se", "2b", 0, 0.7478, 0.5], ["Se", "4c", 0.1649, 0.7494, 0.6637]], "relaxed_in": "r²SCAN+rVV10", "starting_structure": "a calculated one from the Materials Project"}, "ground_state": {"method": "r²SCAN+rVV10", "program": "dft", "energy_above_hull_meV_per_atom": 17, "magnetic_order": "none"}, "notes_on_the_results": {"notes": ["r²SCAN's gap with the coupling, 0.54 eV, is well under HSE06's with spin–orbit coupling, 1.11, which can make the spin splittings many times too large.", "Without the coupling, the valence edge at Γ has three levels within 66 meV. With it, the second pair of levels there lies 27 meV lower than the first, and the third 436 meV lower. The closest fit to one threefold level has a split-off energy of 420 meV. That doesn't count as a value, since without the coupling another level lies 602 meV lower, and the coupling here may be strong enough to mingle the two.", "Without the coupling, the conduction edge isn't a threefold level that lies clear of the other bands, so it gets no split-off energy.", "Spins at the valence edge: the band's two branches lie 2.1 meV apart. The edge lies 0.005 Å⁻¹ from Γ, where time reversal makes them meet, and under 1 meV higher than the band there. Near Γ they part by 2αk, with a linear coefficient α of 0.21 eV Å roughly along [1 0 3], 0.14 roughly along [1 0 −3], and next to nothing at right angles to both. The spins mix Rashba's pattern with a radial one. Their component along any one axis makes up at most 71% of their squared length, with each direction of k weighted by its splitting squared. Rashba's pattern makes up 82% of the spins' squared length, with the same weights.", "Spins at the conduction edge: the band's two branches lie 4.8 meV apart. The edge lies 0.005 Å⁻¹ from Γ, where time reversal makes them meet, and 1.0 meV lower than the band there. Near Γ they part by 2αk, with a linear coefficient α of 0.48 eV Å roughly along [1 0 3], 0.26 roughly along [0 0 1], and next to nothing at right angles to both. The spins circle round the point at right angles to k, in Rashba's pattern. Their component along any one axis makes up at most 77% of their squared length, with each direction of k weighted by its splitting squared. Rashba's pattern makes up 92% of the spins' squared length, with the same weights.", "The remaining notes are on the crystal's structure and ground state.", "The ground state's band edges weren't searched for again with spin–orbit coupling, so its gap with that may be too wide."]}, "run_times": {"this_property": ["r²SCAN single point (24 atoms, 20 k-points): 29 s on 4 vCPUs (AMD EPYC 9R45).", "r²SCAN single point (24 atoms, 80 k-points): 26 s on 16 vCPUs (AMD EPYC).", "r²SCAN single point with band energies, 2 runs (24 atoms, 42 k-points): 65 s (bands at 5 k-points) and 5.1 min (bands at 62 k-points) on 4 vCPUs (Intel Xeon).", "r²SCAN+SOC single point with band energies (24 atoms, 25 k-points, with a search for the band edges over many further k-points): 4.4 min on 16 vCPUs (AMD EPYC).", "Together these used 1.7 vCPU-hours."]}}